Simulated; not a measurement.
{"material": "an amorphous solid of 70.0% TeO₂, 30.0% B₂O₃ by moles", "nominal_atomic_percent": {"B": 16.67, "O": 63.89, "Te": 19.44}, "how_its_cells_were_made": "The learned potential PET-MAD-S 1.6 cooled 6 melts of about 98 atoms (starting temperature 3000 to 4000 K) at 81 to 110 K/ps, with its pressure corrected to DFT's, to 45% of their starting temperature, and then to 300 K in a few ps. VASP, in r²SCAN+rVV10 without spin, then relaxed each glass's atoms and volume at 0 K. Springs kept the hot anions from pairing. So fast a quench leaves more disorder than a real glass has, and the composition may really crystallise or unmix.", "cell": "Number 1 of 6. One cell's values scatter about the glass's.", "atoms_in_the_cell": {"B": 16, "O": 62, "Te": 19}, "structure": {"method": "A learned potential's quench, last relaxed in r²SCAN+rVV10 by our DFT code.", "cubic_cell_side_angstrom": 10.857, "positions_angstrom": {"B": [[5.14, 7.68, 7.84], [3.86, 1.95, 5.81], [8.57, 3.31, 7.32], [0.76, 10.26, 9.52], [2.45, 1.35, 10.02], [0.54, 5.24, 9.66], [2.7, 4.14, 6.76], [10.28, 7.47, 1.51], [9.86, 10.84, 7.77], [7.46, 9.61, 4.46], [0.13, 3.58, 2.8], [9.5, 3.42, 9.66], [6.31, 5.13, 4.14], [10.82, 4.27, 6.65], [9.98, 9.73, 0.72], [2.29, 3.68, 10.54]], "O": [[8.61, 2.98, 8.74], [7.51, 1.1, 1.48], [7.91, 4.58, 7.06], [9.95, 3.25, 6.8], [2.11, 0.62, 6.8], [10.55, 0.23, 8.94], [1.24, 9.27, 8.54], [5.55, 5.72, 3.04], [3.43, 5.25, 7.17], [9.6, 3.79, 2.83], [3.25, 8.77, 0.52], [3.85, 1.42, 9.89], [3.04, 1.75, 4.66], [1.34, 4.04, 6.71], [4.47, 9.75, 4.44], [5.34, 3.93, 9.09], [6.11, 0.75, 8.6], [9.62, 7.04, 0.21], [3.22, 0.03, 2.26], [5.02, 1.31, 6.01], [2.49, 8.27, 3.18], [5.31, 6.9, 0.3], [5.8, 3.74, 4.25], [8.73, 6.52, 8.56], [7.07, 8.21, 2.05], [9.53, 2.82, 0.05], [1.92, 0.14, 10.0], [3.57, 3.78, 0.24], [0.23, 9.4, 10.61], [4.5, 7.91, 6.52], [1.73, 2.5, 10.18], [9.77, 6.61, 2.62], [4.08, 7.91, 8.89], [3.14, 5.97, 1.98], [6.85, 8.42, 4.88], [8.65, 9.57, 10.85], [1.55, 8.66, 5.93], [6.06, 8.85, 8.09], [10.42, 5.57, 6.37], [6.94, 3.61, 1.81], [0.89, 7.17, 1.4], [1.67, 4.85, 10.32], [7.66, 2.34, 6.59], [0.65, 6.54, 9.19], [5.26, 1.51, 2.78], [10.08, 8.85, 1.82], [10.54, 10.57, 6.59], [10.06, 0.3, 1.01], [3.5, 3.02, 6.64], [7.75, 5.29, 3.94], [8.68, 9.95, 4.93], [8.51, 0.06, 7.87], [6.82, 10.62, 3.79], [3.09, 5.01, 4.38], [6.0, 9.8, 10.74], [9.82, 8.06, 6.77], [10.34, 4.47, 9.37], [5.81, 6.42, 7.96], [0.98, 4.52, 2.28], [0.61, 2.4, 3.28], [0.85, 10.71, 4.18], [5.91, 5.88, 5.38]], "Te": [[3.56, 7.03, 10.63], [6.93, 0.65, 6.81], [5.01, 10.05, 9.16], [10.06, 7.79, 9.29], [8.67, 6.35, 6.64], [7.06, 2.22, 3.08], [8.47, 5.23, 2.19], [8.66, 1.02, 10.82], [4.13, 4.43, 2.97], [1.55, 6.3, 3.02], [7.15, 8.15, 0.26], [5.1, 2.79, 10.47], [1.13, 1.52, 5.0], [5.1, 10.42, 2.73], [10.49, 9.14, 5.27], [5.39, 4.8, 7.04], [2.48, 9.69, 7.15], [5.01, 7.83, 4.71], [1.94, 9.51, 1.89]]}}, "density": {"method": "The volume that VASP's r²SCAN+rVV10 gave after the learned potential's quench.", "known_error": "It was 4% from the measured density (root mean square) in 45 oxide glasses and dense films.", "g_per_cm3": 4.66}, "thermal_conductivity": {"method": "Calculated by the harmonic theory of Allen and Feldman, in r²SCAN+rVV10 without spin, by our plane-wave PAW DFT code. That relaxed the cell's atoms again at its volume, to 0.003 eV/Å, and found its force constants by perturbation theory, at 500 eV and Γ. They were interpolated to 4×4×4 wavevectors, with the long-ranged forces of the Born charges. A mode's diffusivity sums its couplings to the others by the heat flux, and we gave that sum's delta function a Gaussian's standard deviation of 1.4 meV, which is four spacings of the lower half of the modes. The modes have Bose–Einstein statistics, and the structure is frozen at every temperature. Anharmonicity, the long free paths of sound waves, any electrons' heat and a film's interfaces are left out.", "known_error": "It usually reads low, and it failed its check on films. For about 55 bulk oxide glasses at room temperature, it gave a median 0.8 of the measured value, and 0.65 to 1.1 for eight in ten. About a quarter of those were measured as diffusivities, which we multiplied by our own heat capacities. For 19 oxide and nitride films the median was 0.8 too, but that range was 0.5 to 1.6, and it predicted the changes between one laboratory's films no better than assuming none. In–Zn and In–Ga–Zn oxides read 0.45 to 0.75, and no oxide of Hf or Zr could be checked. Other temperatures are nearly unchecked, and the cold values can be much lower still, as Si₃N₄'s was at 100 K.", "at_300_k_w_per_m_k": 0.519, "along_x_y_and_z_at_300_k_w_per_m_k": [0.589, 0.578, 0.389], "by_temperature_w_per_m_k": {"100 K": 0.31, "150 K": 0.392, "200 K": 0.448, "250 K": 0.488, "300 K": 0.519, "400 K": 0.561, "500 K": 0.588, "600 K": 0.606}}, "dielectric_response": {"method": "Perturbation theory in r²SCAN+rVV10 by our DFT code, on a shifted 2×2×2 mesh, with the ions' part from the harmonic modes at Γ. One soft mode can dominate that part in a cell.", "known_error": "These weren't themselves checked against measurements. In 356 oxide cells both constants were a median 2% above those of a method in VASP, whose static constant erred by about 25% against measured oxides. That one was 1.6 to 1.8 times too high for five of nine films with much La or Zr, and only 0.4 to 0.6 of the four highest measured constants, those of Nb₂O₅, SrTa₂O₆, LaLuO₃ and a bismuth borate.", "electronic_dielectric_constant": 3.92, "static_dielectric_constant": 19.3, "mean_born_charges_e": {"B": 2.65, "O": -2.0, "Te": 4.31}}, "run_times": ["r²SCAN+rVV10 relaxation, perturbation theory with a field and Allen–Feldman sums in our DFT code (97 atoms): 539 s on 16 vCPUs (AMD EPYC)."]}